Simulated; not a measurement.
{"formula": "Gd2HfO5", "space_group": "C2/c", "property": "relaxed structure and formation energy", "method": {"name": "r²SCAN", "program": "dft", "known_error": "On oxides and halides in our tests, it missed measured formation enthalpies by 0.07 eV per atom and volumes by 1% on average. Its competing phases and elements may have used any of our builds. Put on one zero, their energies agreed within 0.13 meV per atom in nine of ten, but about one magnetic run in fifty ended in another state."}, "notes": ["A learned potential took the relaxation's first steps, and DFT finished it. No distortion of lower symmetry was looked for, except any that an order of spins or orbitals brings, so the crystal may be unstable against one.", "The values with spin–orbit coupling rest on a further run, with no atom moved and the spins started along c. All the others leave it out.", "The hull is built from a list of measured and predicted phases of these elements, in the same method. Most of those were relaxed by a learned potential and then loosely by DFT, which in a few left the potential's cell as it was.", "In our tests the cohesive energies of 22 transition metals missed by 0.4 eV per atom on average, and a compound carries its elements' errors in proportion.", "A label such as O1 counts that element's sites, in the structure's order.", "The formation energy is relative to ferromagnetic hcp Gd, hcp Hf and O₂ molecules.", "The relaxed crystal is itself among the listed phases, one from the Materials Project.", "The gap in r²SCAN is typically 20 to 30% too narrow, by our tests.", "r²SCAN can choose the wrong magnetic order, or give one to a crystal that really has none."], "structure": {"cell": {"a": 12.011, "b": 5.507, "c": 7.67, "beta": 113.87}, "sites": [["Gd", "8f", 0.1426, 0.4878, 0.2624], ["Hf", "4a", 0, 0, 0], ["O", "4e", 0, 0.1704, 0.25], ["O", "8f", 0.0761, 0.3221, 0.9624], ["O", "8f", 0.1711, 0.1599, 0.6421]], "relaxed_in": "r²SCAN", "before_relaxation": {"source": "a calculated one from the Alexandria database", "space_group": "C2/c", "cell": {"a": 12.048, "b": 5.54, "c": 7.724, "beta": 113.59}, "sites": [["Gd", "8f", 0.1418, 0.4899, 0.2587], ["Hf", "4a", 0, 0, 0], ["O", "4e", 0, 0.1703, 0.25], ["O", "8f", 0.0755, 0.3221, 0.961], ["O", "8f", 0.1711, 0.1562, 0.6429]]}}, "values": {"formation_energy_eV_per_atom": -3.721, "energy_above_hull_meV_per_atom": 60, "cohesive_energy_eV_per_atom": 7.3, "band_gap_eV": 4.68, "gap_is_direct": false, "least_direct_gap_eV": 4.82, "density_g_per_cm3": 8.2, "volume_Å3_per_atom": 14.5, "magnetic_order": "antiferromagnetic", "kind_of_order_is_decided_in_this_method": true, "net_moment_μB_per_formula_unit": 0.0, "formation_energy_with_spin_orbit_eV_per_atom": -3.72, "band_gap_with_spin_orbit_eV": 4.65, "dimensions_of_bonding": 3, "is_polar": false, "nearest_neighbours_Å": {"Hf–O": 2.07, "Gd–O": 2.21}, "neighbours": {"Gd": "6 O at 2.21 to 2.70 Å [GdO₆ octahedron, uneven bonds, angles 70 to 122°; 1 more O at 3.32 Å]", "Hf": "6 O (2 at 2.07, 2 at 2.09 and 2 at 2.13 Å) [HfO₆ octahedron, angles 85 to 95°]", "O1": "2 Hf at 2.13 Å (128° apart) and 2 Gd at 2.42 Å", "O2": "1 Hf at 2.07 Å and 3 Gd (1 at 2.25, 1 at 2.30 and 1 at 2.70 Å)", "O3": "1 Hf at 2.09 Å and 2 Gd at 2.21 and 2.23 Å"}, "shortest_distances_of_other_pairs_Å": {"Gd–Gd": 3.35, "Gd–Hf": 3.38, "Hf–Hf": 3.83}, "lowest_mixture_of_other_formulas": [{"formula": "Gd4Hf3O12", "space_group": "P-1", "share_of_atoms": 0.792, "formation_energy_eV_per_atom": -3.797, "structure_is_by_analogy": true}, {"formula": "Gd2O3", "space_group": "Ia-3", "share_of_atoms": 0.208, "formation_energy_eV_per_atom": -3.722, "structure_is_from": "the Materials Project"}], "energy_above_that_mixture_meV_per_atom": 60}, "notes_on_the_results": {"notes": ["Through its 6 O, Gd shares a face with 1 Gd, edges with 1 Gd and 2 Hf, and corners with 4 Gd (Gd–O–Gd 115 to 119°) and 3 Hf. Through its 6 O, Hf shares edges with 4 Gd, and corners with 6 Gd and 2 Hf (Hf–O–Hf 128°).", "Another structure of this formula, one from the Materials Project in space group Pnma, lies 11 meV per atom below the crystal. That structure has a formation energy of −3.733 eV per atom and 14.7 Å³ per atom, and is listed with 32 atoms in its primitive cell. On its own mesh of k-points, that structure's gap is 4.3 eV in r²SCAN (a full calculation may find another magnetic order, and a gap that differs by about 1 eV).", "The band gap is indirect, from a point near k = (1.03, 0.22, −0.31) to Γ. The least direct gap lies at Γ. Here k is in the reciprocal axes of the conventional cell."]}, "run_times": {"relaxation_and_ground_state": ["The learned potential PET-OMat, first guess at the structure, which DFT may not use (16 atoms): 6 s on 4 vCPUs (AMD EPYC).", "r²SCAN single point, 6 runs (16 atoms, spin-polarised): from 17 s to 34 s (both of those: 36 k-points, light settings) on 4 vCPUs (AMD EPYC), summing to 2.5 min.", "r²SCAN single point, 8 runs (spin-polarised): from 12 s (32 atoms, 18 k-points, light settings) to 57 s (16 atoms, 200 k-points) on 16 vCPUs (AMD EPYC), summing to 2.8 min.", "r²SCAN relaxation (16 atoms, 45 k-points, spin-polarised, 6 steps): 14 s on 16 vCPUs (AMD EPYC).", "r²SCAN single point with band energies, 3 runs (16 atoms, spin-polarised): from 11 s (30 k-points, bands at 16 k-points) to 48 s (200 k-points, bands at 156 k-points) on 16 vCPUs (AMD EPYC), summing to 84 s.", "r²SCAN+SOC single point with band energies (16 atoms, 30 k-points, bands at 16 k-points): 1.7 min on 16 vCPUs (AMD EPYC).", "Together these used 1.8 vCPU-hours."]}}